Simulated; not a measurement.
{"formula": "BiSe2", "space_group": "C2/m", "property": "point defect", "of": {"defect": "As on Se's site", "site": ["Se", "4i", 0.3903, 0, 0.9299]}, "method": {"name": "DD-RSH-CAM supercell at one k-point, with the atoms held where r²SCAN+rVV10 left them after a search in PBEsol, and corrected for its size", "program": "VASP 6.6.1, with our DFT code for the band gap and the permittivities, and pydefect 0.10.1 for the correction", "known_error": "Four deep acceptors' levels were 0.4 to 1.2 eV deeper than measured."}, "notes": ["Charges from +3 to −1 were calculated, in a supercell of 48 atoms whose images lie 11.5 Å apart. There, at one mean-value k-point, away from Γ, VASP relaxed 19 defect structures with PBEsol, and then, with r²SCAN+rVV10, the best at each charge that the defect held. A relaxation stops, often at its first step in the second functional, once it is predicted to gain under 4 meV more in the first or 8 meV in the second, and that gain is counted. One that runs out of steps may have up to 50 meV left. The size correction (after Kumagai and Oba) uses a static permittivity of 13 to 93 by axis. Of two sites it is on the one that is lowest at a charge of −1, by 0.50 eV in PBEsol. Its other charges were started only there, and on another site its levels may differ.", "VASP then ran DD-RSH-CAM on six of the defect's structures and on the perfect cell, with the atoms held. Those are the states that were stable in r²SCAN or might become so, and the hybrid hasn't tested any other charge. The valence-band top is the perfect cell's highest level, moved by r²SCAN's step from its k-point to the true top, and the gap of 1.1 eV is DD-RSH-CAM's by our DFT code. These values leave out spin–orbit coupling, which narrows the ground state's gap by 0.50 eV. DD-RSH-CAM's share of exact exchange falls from 100% at short range to 8% at long range, which is the inverse of the crystal's electronic permittivity, and is half way between at 0.4 Å.", "Only the nearest neighbours are listed, so longer bonds may be left out.", "The remaining notes are on the crystal's structure and ground state.", "The ground state's two gaps alone don't show whether spin–orbit coupling has inverted the bands.", "Without spin–orbit coupling, the gap in r²SCAN+rVV10 of a compound of Pb, Bi or Po can be far wider than the real one, as it is in PbTe and Bi₂Te₃.", "With spin–orbit coupling a gap in r²SCAN+rVV10 is usually too narrow, unless the bands are inverted, so it needn't be nearer the real one than the gap without."], "caution": "The crystal's structure or ground state is in some doubt; see the notes after the results.", "values": {"host_band_gap_eV": 1.06, "stable_charges": [3, -1], "transition_levels": [{"charges": "+3/-1", "above_valence_band_eV": 0.54, "below_conduction_band_eV": 0.52}]}, "structure": {"cell": {"a": 11.213, "b": 4.103, "c": 8.035, "beta": 107.4}, "sites": [["Bi", "4i", 0.1013, 0, 0.3275], ["Se", "4i", 0.351, 0, 0.3911], ["Se", "4i", 0.3903, 0, 0.9299]], "relaxed_in": "r²SCAN+rVV10", "starting_structure": "a calculated one from the Alexandria database"}, "ground_state": {"method": "r²SCAN+rVV10", "program": "our DFT code", "energy_above_hull_meV_per_atom": 37, "magnetic_order": "none"}, "notes_on_the_results": {"notes": ["As the Fermi level rises through the gap, the defect's charge goes from +3 to −1. (+3/−1) lies 0.54 eV above the valence-band top and 0.52 eV below the conduction-band bottom. It takes more than one electron at once (negative U), and there the charge +2 lies 0.42 eV higher, +1 lies 0.34 eV higher and 0 lies 0.29 eV higher.", "Counting from the valence-band top, the study from r²SCAN+rVV10's energies, in HSE06's gap of 1.0 eV, has (+3/−1) at 0.39 eV. That puts (+3/−1) 0.64 eV below HSE06's conduction-band bottom.", "At a charge of −1, it has 1 Se at 2.43 Å and 2 Bi at 2.82 Å, where Se had 1 Se at 2.38 Å and 2 Bi at 2.93 Å. At a charge of +3, it has 3 Se at 2.37 to 2.57 Å, where Se had 1 Se at 2.38 Å, and lies 1.8 Å off the site, and one Se atom has moved 1.9 Å towards the defect's site.", "The remaining notes are on the crystal's structure and ground state.", "The crystal's relaxation moved far from the starting structure.", "The crystal's relaxation began in space group P-1 with 6 atoms in the primitive cell, and ended within 0.03 Å of the higher symmetry of space group C2/m.", "Another structure of this formula, one from the Materials Project in space group C2/m too but with its atoms arranged differently, lies 22 meV per atom below the crystal."]}, "run_times": {"this_property": ["Our DFT code, r²SCAN DFPT permittivity and Born charges with their ground state (6 atoms, 160 k-points, 972-point k-mesh for the density and further k-points of its own for the field's response): 92 s on 16 vCPUs (AMD EPYC).", "Our DFT code, RPA@r²SCAN dielectric matrix at one q-point with its ground state (6 atoms, 4 k-points, 736 empty bands, 150 eV screening cutoff): 13 s on 16 vCPUs (AMD EPYC).", "Our DFT code, DD-RSH-CAM single point (6 atoms, 105 k-points): 1.9 min on 16 vCPUs (AMD EPYC).", "Our DFT code, DD-RSH-CAM's screened stand-in single point with band energies (6 atoms, 105 k-points, bands at 8 k-points): 3.0 min on 16 vCPUs (AMD EPYC).", "Our DFT code, r²SCAN single point, 2 runs (6 atoms): 9 s (64 k-points) and 16 s (216 k-points) on 4 vCPUs (AMD EPYC).", "Our DFT code, r²SCAN single point with band energies (6 atoms, 160 k-points, bands at 371 k-points): 13 s on 16 vCPUs (AMD EPYC).", "Our DFT code, r²SCAN single point with band energies, 4 runs (6 atoms, 160 k-points): from 15 s (bands at 45 k-points) to 19 s (bands at 15 k-points) on 4 vCPUs (AMD EPYC), summing to 71 s.", "Our DFT code, HSE06 single point with band energies (6 atoms, 105 k-points, bands at 8 k-points): 3.0 min on 16 vCPUs (AMD EPYC).", "Our DFT code, r²SCAN single point with band energies (6 atoms, 120 k-points, bands at 4 k-points): 11 s on 4 vCPUs (AMD EPYC).", "Our DFT code, r²SCAN DFPT Γ-point phonons, permittivity and Born charges with their ground state (6 atoms, 160 k-points, 972-point k-mesh for the density and further k-points of its own for the field's response): 88 s on 16 vCPUs (AMD EPYC).", "pydefect, finite-size charge corrections, 50 runs: 2 to 3 s each on 4 vCPUs, summing to 2.0 min.", "Its runs, timed or not, include those on the perfect crystal, and the semilocal search for the defect's structures."]}}